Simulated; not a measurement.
{"formula": "Hg2ZnSe3", "space_group": "Cc", "property": "pair of antisites", "of": {"defect": "Hg and Zn on each other's sites", "charge": 0}, "method": {"name": "r²SCAN+rVV10 supercell, relaxed in a fixed cell", "program": "dft", "known_error": "It wasn't checked against measurement; in our tests larger cells changed it by up to 0.52 eV, and may change it by more where the two atoms aren't neighbours or leave their sites."}, "notes": ["Two nearby atoms of unlike elements, from among Hg and Zn, were exchanged in a supercell of 48 atoms that repeats every 11.1 Å, and all atoms were relaxed in the fixed cell.", "An element's sites are numbered in the order in which the structure lists them.", "The values leave out spin–orbit coupling."], "caution": "The crystal's structure or ground state is in some doubt; see the notes after the results.", "values": {"energy_to_exchange_two_nearby_atoms_eV": 0.06}, "structure": {"cell": {"a": 7.29, "b": 12.711, "c": 7.276, "beta": 109.05}, "sites": [["Hg", "4a", 0, 0.0847, 0], ["Hg", "4a", 0.0058, 0.2569, 0.5009], ["Zn", "4a", 0.0007, 0.4203, -0.0008], ["Se", "4a", 0.1147, 0.4287, 0.3566], ["Se", "4a", 0.1213, 0.2623, 0.8863], ["Se", "4a", 0.1468, 0.0852, 0.3861]], "relaxed_in": "r²SCAN+rVV10", "starting_structure": "a calculated one from the Alexandria database"}, "ground_state": {"method": "r²SCAN+rVV10", "program": "dft", "energy_above_hull_meV_per_atom": 23, "magnetic_order": "none"}, "notes_on_the_results": {"notes": ["The cheapest pair is Hg2–Zn (4.31 Å), whose exchange takes 0.06 eV.", "The mean distance to the atoms that were nearest to each site goes from 2.66 to 2.46 Å with Zn on Hg2's site (4 Se) and from 2.45 to 2.65 Å with Hg on Zn's site (4 Se).", "A learned potential (PET-OMat) gave DFT its first guesses, and found no other low minimum by pushing the atoms around this pair, leaving aside any in which it goes back. Also relaxed: Hg2–Zn (4.26 Å), at the same energy; Hg2–Zn (4.10 Å), 0.01 eV higher; Hg1–Zn (4.27 Å), 0.01 eV higher; Hg1–Zn (4.19 Å), 0.02 eV higher; Hg1–Zn (4.21 Å), 0.02 eV higher; Hg2–Zn (4.19 Å), 0.03 eV higher; Hg1–Zn (4.23 Å), 0.03 eV higher.", "The remaining notes are on the crystal's structure and ground state.", "The ground state's bands, in r²SCAN+rVV10, touch or overlap only slightly, and that functional can close a real gap."]}, "run_times": {"this_property": ["The learned potential PET-OMat, relaxations of a supercell with an antisite pair (48 atoms, 8 defect positions): 27 s on 16 vCPUs (AMD EPYC).", "r²SCAN+rVV10 relaxation in a fixed cell, 4 runs (48 atoms, 16 k-points): from 6 s (4 steps) to 6 s (5 steps) on one H100 GPU, summing to 25 s.", "r²SCAN+rVV10 relaxation in a fixed cell, 5 runs (48 atoms, 16 k-points): from 46 s (4 steps) to 1.9 min (5 steps) on 16 vCPUs, summing to 6.1 min.", "r²SCAN+rVV10 single point, 2 runs (12 atoms): 18 s (64 k-points) and 2.0 min (480 k-points) on 4 vCPUs.", "r²SCAN+rVV10 single point, 6 runs (48 atoms, 120 k-points): 2.1 to 4.3 min each on 16 vCPUs, summing to 20 min.", "r²SCAN+rVV10 single point, 2 runs (48 atoms, 120 k-points): 9 s each on one H100 GPU.", "Together these used 7.2 vCPU-hours and 43 s of an H100.", "Its runs, timed or not, include those on the perfect crystal."]}}